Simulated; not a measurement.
{"formula": "Er2Mg2Ru", "space_group": "I4/mmm", "property": "Bader charges", "method": {"name": "r²SCAN, with Bader's analysis of the density", "program": "our DFT code", "known_error": "In our tests on ten compounds of lanthanides with 4f in the core, our DFT code's charge on the lanthanide was 0.03 to 0.08 e higher than VASP's, and no other element's differed by more."}, "notes": ["A Bader charge is not an oxidation state: in a salt it's usually smaller, and in an alloy it also counts how the atoms share the space.", "Our own script averages the atoms' charges, and gives any maximum of the density on a bond between two like atoms of a non-metal or metalloid to those atoms.", "Electrons between the atoms, as in an electride, count as an atom's unless the density has a maximum there.", "The remaining notes are on the crystal's structure and ground state.", "Er is calculated as trivalent, with its 4f electrons held in the core, so their moment and levels are left out. Its PAW file is pslibrary's, regenerated with an added f projector that was set by agreement with VASP."], "values": {"mean_charges_e": {"Er": 1.21, "Mg": -0.18, "Ru": -2.05}, "mean_basin_volumes_Å3": {"Er": 18.9, "Mg": 24.9, "Ru": 27.8}}, "structure": {"cell": {"a": 3.38, "c": 20.193}, "sites": [["Er", "4e", 0, 0, 0.4201], ["Mg", "4e", 0, 0, 0.2021], ["Ru", "2a", 0, 0, 0]], "relaxed_in": "r²SCAN", "starting_structure": "a calculated one from the Materials Project"}, "ground_state": {"method": "r²SCAN", "program": "our DFT code", "energy_above_hull_meV_per_atom": 0, "magnetic_order_without_4f_moments": "none"}, "run_times": {"this_property": ["Our DFT code, r²SCAN single point with Bader charges (5 atoms, 1,125 k-points): 23 s on 4 vCPUs (AMD EPYC)."]}}